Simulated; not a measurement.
{"formula": "Y2Ag2Sn", "space_group": "P4/mbm", "property": "orbital make-up of the electronic states", "method": {"name": "r²SCAN, with Löwdin's projections of the states", "program": "our DFT code", "known_error": "In our tests on 61 crystals, our DFT code and VASP agreed within 0.05 eV on a centre and 1 point on a share nine times in ten, but another choice of orbitals often changes a share by 10 to 60% of itself, and typically moves a centre by 0.1 eV, or by 0.3 for an early metal's d and 0.7 for a metal's p."}, "notes": ["Our DFT code projects the states on free atoms' orbitals, made orthogonal by Löwdin's method, and our own script averages over energy, so counts and shares are approximate.", "A shell's centre is the mean energy of the middle 80% of its filled states, over all its element's atoms, and its marks are the means around their 10% and 90% points. Its count includes its share of the bonds, so a formally empty shell has one too.", "Energies are from the Fermi level, and states are counted down to −12 eV, or −17 for Y 4d, Sn 5s and Sn 5p. A shell may have gaps between its marks, so its centre is a mean and needn't be a level. Weight in a distant band can pull a mark far out, and the centre too.", "Densities of states are of both spins, and are converged to about 5%, except beside narrow peaks and in dips. Those at the Fermi level are averaged over about 0.1 eV, so beside a steep edge they take in its tail.", "The rest of the states lies in shells that aren't named, such as most elements' outer s, or in no orbital, as between the atoms. Most metals' empty p shells aren't projected on, so their neighbours' counts and shares take in part of that weight.", "The d shell of Y is wide enough to take in part of the neighbours' states, so its weight in the filled states and at the Fermi level can be too high.", "These states are calculated without spin–orbit coupling, which would split Sn 5p."], "structure": {"cell": {"a": 7.782, "c": 3.922}, "sites": [["Y", "4g", 0.1719, 0.6719, 0], ["Ag", "4h", 0.3744, 0.8744, 0.5], ["Sn", "2b", 0, 0, 0.5]], "relaxed_in": "r²SCAN", "starting_structure": "a calculated one from the Alexandria database"}, "values": {"filled_shells": {"Y 4d": {"electrons_per_atom": 2.1, "centre_eV": -2.15, "lower_mark_eV": -6.1, "upper_mark_eV": -0.2}, "Ag 4d": {"electrons_per_atom": 9.7, "centre_eV": -5.53, "lower_mark_eV": -6.1, "upper_mark_eV": -4.9}, "Sn 5s": {"electrons_per_atom": 1.5, "centre_eV": -7.54, "lower_mark_eV": -8.6, "upper_mark_eV": -3.5}, "Sn 5p": {"electrons_per_atom": 3.1, "centre_eV": -2.46, "lower_mark_eV": -5.3, "upper_mark_eV": -0.7}}, "states_at_the_fermi_level_per_eV_per_atom": 0.5, "mean_states_per_eV_per_atom_in_ranges_from_the_fermi_level": {"−1.5 to 0 eV": 0.54, "−0.3 to 0 eV": 0.67, "0 to 0.3 eV": 0.41, "0 to 1.5 eV": 0.58}, "shares_at_the_fermi_level_percent": {"Y 4d": 58, "Sn 5p": 13, "Ag 4d": 3, "Sn 5s": 1, "the rest": 26}, "states_at_the_fermi_level_per_eV_per_atom_of_its_element": {"Y 4d": 0.72, "Ag 4d": 0.036, "Sn 5s": 0.019, "Sn 5p": 0.32}}, "ground_state": {"method": "r²SCAN", "program": "our DFT code", "energy_above_hull_meV_per_atom": 88, "magnetic_order": "none"}, "notes_on_the_results": {"notes": ["Within 1.5 eV of the Fermi level the density of states, per eV and atom and averaged over about 0.1 eV, is highest (1.14) at +0.95 eV. It stays above half of that from +0.68 to +1.18 eV. Within 1.5 eV of the Fermi level it is lowest (0.39) at +1.30 eV."]}, "run_times": {"this_property": ["Our DFT code, r²SCAN single point with density of states (10 atoms, 225 k-points, 1,377-point k-mesh for the density of states): 20 s on 16 vCPUs (AMD EPYC)."]}}